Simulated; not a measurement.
{"formula": "Cr2RuC", "space_group": "R3m", "property": "magnetic moments under pressure", "method": {"name": "r²SCAN, from cells of slightly less and more volume with the shape and atoms relaxed, at 0 K", "program": "dft", "known_error": "In our tests of r²SCAN on three strongly magnetic metals, the net moment's fall with pressure was within 12% of the measured one in two of them, but three times too small in YFe₂, and in 29 crystals whose d ln m/d ln V was 1 or more, another meta-GGA found no magnetic order in half, and typically differed by a factor of two in the rest."}, "notes": ["The remaining notes are on the crystal's structure and ground state.", "r²SCAN puts the magnetic metals Cr, Fe and Co too low in energy beside many of their compounds, so one that has been made can seem unstable, most of all where that element is among its competing phases.", "r²SCAN can give a metal moments that are too large, or that the real one lacks, and can choose the wrong order."], "caution": "The crystal's structure or ground state is in some doubt; see the notes after the results.", "values": {"log_moment_slope_with_log_volume": 7.44, "hydrostatic_bulk_modulus_GPa": 224}, "structure": {"cell": {"a": 2.782, "c": 19.197}, "sites": [["Cr", "3a", 0, 0, 0], ["Cr", "3a", 0, 0, 0.2164], ["Ru", "3a", 0, 0, 0.4411], ["C", "3a", 0, 0, 0.6064]], "relaxed_in": "r²SCAN", "starting_structure": "a calculated one from the Alexandria database"}, "ground_state": {"method": "r²SCAN", "program": "dft", "energy_above_hull_meV_per_atom": 70, "magnetic_order": "antiferromagnetic"}, "notes_on_the_results": {"notes": ["With 2% less and more volume (steps of 0.02 in ln V), and the shape and atoms relaxed, in the same magnetic order, the pressure changes by +4.77 and −4.18 GPa, which is a bulk modulus of 224 GPa. Each 1% of volume changes a by 0.33% and c by 0.34%.", "The integral of the spin density's size, which is 0.68 μB per atom, changes by −15.05% when squeezed and by +14.70% when stretched, so d ln m/d ln V is 7.44.", "The remaining notes are on the crystal's structure and ground state.", "In its magnetic order, a distortion strains the crystal by up to 0.2% and shifts atoms by up to 0.01 Å, which is averaged out in the structure that is given."]}, "run_times": {"this_property": ["r²SCAN relaxation in a fixed cell, 7 runs (8 atoms, 1,050 k-points, spin-polarised): from 44 s (5 steps) to 92 s (4 steps) on 16 vCPUs, summing to 7.6 min."]}}